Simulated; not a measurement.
{"material": "GaN with Mg on 37.5% of the cation sites and Mo on 12.5% of the cation sites, stress-free", "wanted": "its permittivity, stiffness and piezoelectric constants", "series": ["GaN with 3n Mg on cation sites and n Mo on cation sites, in a cell of 48 formula units, stress-free: the number n changes"], "method": "Plane-wave PAW DFT in our DFT code, at 0 K, in a neutral periodic cell of 48 formula units, Ga24Mg18Mo6N48, with a smooth cutoff centred at 570 eV (510 in HSE06). Structures were searched with the learned potential PET-MAD, and relaxed on the forces of r²SCAN+rVV10. The cations are in one fixed quasi-random arrangement. The cell's a and c are relaxed, and it keeps its hexagonal shape. Values in r²SCAN, PBEsol, LDA and HSE06 are each relaxed again in that functional, on its own lattice. Gaps are between the last filled and the first empty level on four k-points that include Γ, after a search for lower electronic states. Optical permittivities and Born charges are by perturbation theory, on k-points that our DFT code refines. The ions' harmonic response, the stiffness and the Berry phases are by finite differences on a shifted 2×2×2 k-mesh, and in HSE06 on those four points.", "definitions": "Permittivities are relative and at fixed strain, stiffnesses are at fixed field, and piezoelectric constants are the proper ones. All are those of one domain, with no part from moving walls, hopping defects or a change of phase. Axis 3 is c, from a cation to the anion that it bonds along c, and the tensors are averaged about it. d33f = e33/C33 and e31f = e31 − e33·C13/C33 are a clamped film's, kt² = e33²/(e33² + ε₀·ε33·C33), and the sound speed is the longitudinal one at open circuit. The effective polar frequency is that at which one vibration with all the Born charges' strength would give the ions' part of the permittivity. The shifts are means along axis 3, for a field or a strain along it, and linearity is tested only there. Coordinations are Hoppe's effective ones.", "known_errors": ["Mean errors of r²SCAN+rVV10 against measurements at room temperature, with marks that were set beforehand: undoped wurtzites' stiffness, 5% on 15 values (mark 10%); undoped wurtzites' piezoelectric constants, 17% on 6 values (mark 20%); undoped wurtzites' static permittivity, 8% on 5 values (mark 15%); d33 in wurtzite alloys other than AlScN, 57% on 4 values (mark 30%), which misses; their gain in d33, 37% on 6 changes with doping (mark 50%); wurtzites' optical permittivity, 12% on 11 values (mark 10%) and 37% on 5 changes with doping (mark 50%), which misses.", "For GaN alone, the sizes were off by these amounts: static permittivity +0 to +1% (2 values); stiffness −2 to +5% (5 values); optical permittivity +1% (1 value).", "Most alloys' measured values are films' or resonators', and laboratories differ by up to about half, so that error may not all be the method's. Strained films, GaN's piezoelectric constants and hosts other than AlN, GaN and ZnO weren't checked against measurements.", "Against denser k-meshes, in three alloys, the semilocal permittivities, stiffnesses and e33 moved by 0.2% at most, and the shears' e by under 2%.", "In 8 polar cells VASP, along our DFT code's patterns of shifts, differed on average by 12.6% in the ions' part of ε33, 1.2% in e33 and 0.3% in C33.", "In 12 nitride alloys, the standard deviation between two or three quasi-random arrangements was 0 to 8% in e33, 1 to 12% in d33f and 0 to 5% in ε33."], "phases": {"wurtzite": {"static_permittivity_33": {"HSE06": 16.4}, "static_permittivity_11": {"HSE06": 12.09}, "optical_permittivity_33": {"HSE06": 6.02}, "optical_permittivity_11": {"HSE06": 5.66}, "e33_C_per_m2": {"HSE06": 1.19}, "e31_C_per_m2": {"HSE06": -0.28}, "e15_C_per_m2": {"HSE06": -0.2}, "d33_pm_per_V": {"HSE06": 8.8}, "d31_pm_per_V": {"HSE06": -2.8}, "d15_pm_per_V": {"HSE06": -2.9}, "d33f_pm_per_V": {"HSE06": 6.4}, "e31f_C_per_m2": {"HSE06": -0.78}, "thickness_coupling_kt2_percent": {"HSE06": 5.0}, "C33_GPa": {"HSE06": 185}, "C11_GPa": {"HSE06": 242}, "C12_GPa": {"HSE06": 104}, "C13_GPa": {"HSE06": 79}, "C44_GPa": {"HSE06": 67}, "sound_speed_along_c_km_per_s": {"HSE06": 6.42}, "gap_eV": {"r²SCAN+rVV10": 0.06, "r²SCAN": 0.07, "PBEsol": 0.04, "LDA": 0.03, "HSE06": 0.86}, "lattice_constants_A": {"r²SCAN+rVV10": [3.293, 5.192], "r²SCAN": [3.299, 5.213], "PBEsol": [3.298, 5.204], "LDA": [3.267, 5.146], "HSE06": [3.3, 5.215]}, "no_value": {"r²SCAN+rVV10": "Its gap is under 0.3 eV, so no response was calculated.", "r²SCAN": "Its gap is under 0.3 eV, so no response was calculated.", "PBEsol": "Its gap is under 0.3 eV, so no response was calculated.", "LDA": "Its gap is under 0.3 eV, so no response was calculated."}, "what_explains_them_in_r²SCAN+rVV10": {"c_over_a": 1.577, "mean_u": 0.3896, "least_and_most_buckling_of_a_column_A": [0.11, 0.73], "volume_per_cation_site_A3": 24.38, "density_g_per_cm3": 4.766, "by_element": {"Ga": {"coordination": 3.7, "bond_A": 1.937, "bader_charge_e": 1.64}, "Mg": {"coordination": 3.8, "bond_A": 2.061, "bader_charge_e": 1.69}, "Mo": {"coordination": 3.8, "bond_A": 1.867, "bader_charge_e": 2.22}, "N": {"coordination": 3.6, "bond_A": 1.96, "bader_charge_e": -1.73}}, "largest_shear_stress_that_the_held_shape_leaves_GPa": 0.4}}}, "changes": {"from": "GaN, stress-free", "the wurtzite phase's static permittivity along c": {"HSE06": 6.12, "methods_agree_on_the_sign": "only one method"}, "the wurtzite phase's e33, in C/m²": {"HSE06": 0.42, "methods_agree_on_the_sign": "only one method"}, "the wurtzite phase's d33 with its plane clamped, in pm/V": {"HSE06": 4.48, "methods_agree_on_the_sign": "only one method"}, "the wurtzite phase's thickness coupling kt², in %": {"HSE06": 3.4, "methods_agree_on_the_sign": "only one method"}, "the wurtzite phase's C33, in GPa": {"HSE06": -216, "methods_agree_on_the_sign": "only one method"}}, "r²SCAN+rVV10_structure_of_the_wurtzite_phase": {"cell_A": [[9.879, 0.0, 0.0], [0.0, 11.407, 0.0], [0.0, 0.0, 10.384]], "fractional_positions": {"Ga": "0.9974 0.0037 0.0102; 0.1572 0.2480 0.0044; 0.9974 0.0013 0.4932; 0.1628 0.2418 0.4959; 0.9928 0.1676 0.7568; 0.1597 0.4186 0.7526; 0.9973 0.6836 0.2597; 0.9873 0.5035 0.5028; 0.9859 0.6639 0.7613; 0.3427 0.1653 0.2570; 0.5182 0.4079 0.2529; 0.5099 0.2491 0.4754; 0.4913 0.9130 0.2547; 0.5171 0.9143 0.7491; 0.8351 0.2548 0.0123; 0.6687 0.0013 0.4969; 0.8332 0.2517 0.5019; 0.6813 0.1588 0.7506; 0.8361 0.4117 0.7556; 0.6824 0.5084 0.0075; 0.8444 0.9080 0.2525; 0.6706 0.5032 0.4882; 0.8279 0.7424 0.4997; 0.6653 0.6771 0.7564", "Mg": "0.9915 0.1630 0.2542; 0.9941 0.5024 0.9969; 0.1553 0.7497 0.0156; 0.1670 0.9194 0.2620; 0.1562 0.7535 0.4820; 0.3326 0.9960 0.0080; 0.5069 0.2466 0.0073; 0.3398 0.0032 0.4851; 0.5044 0.7468 0.0015; 0.3337 0.6781 0.2738; 0.3390 0.4951 0.4890; 0.5070 0.7559 0.4968; 0.3312 0.6720 0.6803; 0.6718 0.1669 0.2501; 0.8266 0.4154 0.2553; 0.8351 0.7457 0.0030; 0.6603 0.6719 0.2513; 0.8292 0.9095 0.7395", "Mo": "0.1633 0.4130 0.2544; 0.1581 0.9196 0.7408; 0.3314 0.1691 0.7502; 0.4989 0.4148 0.7504; 0.3311 0.4941 0.0056; 0.6728 0.9998 0.9989", "N": "0.9957 0.9971 0.1893; 0.1734 0.2574 0.1904; 0.9973 0.1683 0.4559; 0.1531 0.4093 0.4354; 0.0034 0.0053 0.6973; 0.1686 0.2482 0.6969; 0.0006 0.1687 0.9421; 0.1750 0.4104 0.9406; 0.0195 0.4903 0.1978; 0.1610 0.7477 0.2098; 0.9875 0.6585 0.4437; 0.1614 0.9284 0.4668; 0.0011 0.4954 0.6934; 0.1468 0.7665 0.7022; 0.0017 0.6648 0.9373; 0.1581 0.9246 0.9209; 0.3374 0.0098 0.2001; 0.4938 0.2515 0.1981; 0.3350 0.1814 0.4499; 0.5127 0.4121 0.4412; 0.3352 0.0108 0.7071; 0.5005 0.2480 0.7080; 0.3220 0.1732 0.9245; 0.4955 0.4211 0.9331; 0.3271 0.4909 0.1918; 0.4921 0.7601 0.1929; 0.3300 0.6651 0.4773; 0.5133 0.9269 0.4365; 0.3388 0.4816 0.6991; 0.5054 0.7580 0.7045; 0.3255 0.6380 0.9559; 0.5146 0.9286 0.9384; 0.6729 0.9927 0.1741; 0.8349 0.2525 0.1887; 0.6731 0.1673 0.4512; 0.8320 0.4140 0.4563; 0.6631 0.0063 0.6873; 0.8351 0.2496 0.6955; 0.6760 0.1608 0.9400; 0.8251 0.4098 0.9381; 0.6576 0.4989 0.1860; 0.8361 0.7508 0.1973; 0.6704 0.6604 0.4496; 0.8343 0.9166 0.4452; 0.6541 0.4887 0.6979; 0.8311 0.7379 0.6884; 0.6671 0.6572 0.9362; 0.8299 0.9292 0.9413"}}, "run_times": ["one phase's search with PET-MAD, and its r²SCAN+rVV10 relaxations in our DFT code, 2 runs (96 atoms): 203 to 343 s each on 8 vCPUs (AMD EPYC).", "r²SCAN+rVV10 relaxations and responses to fields and strains, for 1 phase, in our DFT code (96 atoms): 830 s on 16 vCPUs (Intel Xeon).", "the phases relaxed again in r²SCAN, in our DFT code, with steps from PET-MAD (96 atoms): 53 s on 8 vCPUs (AMD EPYC).", "r²SCAN relaxations and responses to fields and strains, for 1 phase, in our DFT code (96 atoms): 88 s on 16 vCPUs (AMD EPYC).", "the phases relaxed again in PBEsol, in our DFT code, with steps from PET-MAD (96 atoms): 90 s on 8 vCPUs (Intel Xeon).", "PBEsol relaxations and responses to fields and strains, for 1 phase, in our DFT code (96 atoms): 46 s on 16 vCPUs (AMD EPYC).", "the phases relaxed again in LDA, in our DFT code, with steps from PET-MAD (96 atoms): 144 s on 8 vCPUs (Intel Xeon).", "LDA relaxations and responses to fields and strains, for 1 phase, in our DFT code (96 atoms): 82 s on 16 vCPUs (AMD EPYC).", "HSE06 relaxations and responses to fields and strains, for 1 phase, in our DFT code (96 atoms): 264 s on one H100."]}